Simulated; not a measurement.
{"material": "amorphous Mg₀.₆Ti₀.₄O₁.₄ on Si", "family": "amorphous insulators on silicon, germanium and other cubic channels", "design": {"channel": "Si", "host": "Mg", "guest": "Ti", "share": 0.4, "nitrogen": 0}, "what": "one periodic stack of amorphous Mg₀.₆Ti₀.₄O₁.₄ and Si(001), with two interfaces", "formula": "Mg33Ti22O93Si88", "method": "A stack is periodic, with two abrupt interfaces on Si(001), and has no native oxide, interlayer, hydrogen or fixed charge. The insulator has just enough extra anions to take the electrons of the faces' cut bonds. The insulator was melted and quenched between the faces by the learned potential PET-MAD, with every mass set to 25 u, under restraints that keep the channel whole, its back bonds free of anions, the anions apart and the film unpolarised. Then r²SCAN relaxed it for up to about eight steps at one k-point, with the channel's inner planes held, and lined up the two sides by the potentials at their atoms. The insulator's edges are medians over 6 cells of the glass alone, which PET-MAD quenched and r²SCAN relaxed. They are from PBE0 with 1/ε∞ of exact exchange, in one snapshot of PET-MAD's zero-point and 300 K vibrations. The channel's edges are HSE06's at r²SCAN's lattice, with the valence edge raised as spin–orbit coupling raises r²SCAN's. The code is our DFT code, but for the channel's lattice and spin–orbit shift and the glass's ε∞, which are VASP's.", "check_against_measurements": {"summary": "This method failed its check, against internal photoemission from one group on 12 channels and photoemission from seven groups on silicon. Between channels, a change in the insulator's conduction edge over the channel's valence edge was 0.68 eV off (root mean square), where 0.5 was allowed and predicting no change gives 0.70. A change of insulator was 0.69 eV off for electrons, against 0.64, and 0.87 for holes, against 0.92. Without silica, both were about twice as far off as predicting no change. Against internal photoemission, the conduction edges of insulators other than silica lay 0.5 eV too low on silicon, on average, and 0.5 eV too high on germanium. Barriers for holes were 0.7 eV too high on average, and Al₂O₃'s and HfO₂'s on silicon 0.9 to 2.3 eV too high. Nine of the alloy channels weren't compared, SiGe among them. The channel's gap, which the barrier for electrons subtracts, is unchecked, as are the density, the permittivity and the bonds.", "properties": {}}, "caveats": ["The potential feels no long-range field, and it sets where the ions near the interface end up, and so the interface's dipole. Melting eight pairs again in r²SCAN moved their mean barriers by up to 0.7 eV, and the standard errors leave that out.", "A stack has a gap if r²SCAN gives it over 0.3 eV at its one k-point. The others are averaged in, and the mean is unsound if they are the majority.", "By our own rule, a cell is partly crystallised if its cations' strongest Bragg peak is over half a perfect crystal's. Glassy ones have 0.15 to 0.4 of it, and some lie between.", "The hybrid's gaps of these glasses can miss those of real films by about 2 eV either way. Silica's is 9.9 eV against a measured 8.9 (Afanas'ev and Stesmans, 2000)."], "against_photoemission": "This very pair wasn't compared. In the check's MgO on Si, the insulator's conduction edge over the channel's valence edge is 0.80 eV below one group's measured value, and the barrier for holes is 0.31 eV above what follows from that group's gap of the insulator. This design may miss by another amount.", "this_stack": {"electron_barrier_ev": 1.239, "hole_barrier_ev": 3.495, "r2scan_gap_at_one_k_point_ev": 0.739}, "mean_of_all_stacks": {"electron_barrier_ev": 1.045, "hole_barrier_ev": 3.691, "percent_with_a_gap": 90.0}, "partly_crystallised": false, "strongest_bragg_peak_of_the_cations": 0.19, "mean_atom_of_the_channel_faces": {"bonds_to_insulator_anions": 2.0, "bonds_to_insulator_cations": 0.062, "bonds_along_the_face": 0.0, "share_with_under_four_bonds": 0.0}, "largest_force_left_ev_angstrom": 0.201, "quench_ps": 14.1, "structure_from_learned_potential": {"lattice_angstrom": [[10.88, 0.0, 0.0], [0.0, 10.88, 0.0], [0.0, 0.0, 31.165]], "sites_fractional": [["Si", 0.0111, 0.0388, 0.4321], ["Si", 0.2246, 0.2353, 0.4318], ["Si", 0.0266, 0.5217, 0.4415], ["Si", 0.2388, 0.7341, 0.4342], ["Si", 0.5202, 0.0175, 0.4385], ["Si", 0.7219, 0.2341, 0.4331], ["Si", 0.5194, 0.5287, 0.4476], ["Si", 0.739, 0.7346, 0.4458], ["Si", 0.122, 0.383, 0.3917], ["Si", 0.3762, 0.1239, 0.3941], ["Si", 0.1206, 0.879, 0.3947], ["Si", 0.3823, 0.6227, 0.3948], ["Si", 0.6144, 0.3852, 0.3967], ["Si", 0.8681, 0.1349, 0.388], ["Si", 0.63, 0.8714, 0.3971], ["Si", 0.8779, 0.6283, 0.3986], ["Si", 0.0003, 0.2567, 0.3475], ["Si", 0.2511, 0.9987, 0.3501], ["Si", 0.9973, 0.7507, 0.3509], ["Si", 0.2547, 0.5018, 0.3495], ["Si", 0.4989, 0.2536, 0.3506], ["Si", 0.748, 0.9958, 0.3493], ["Si", 0.5026, 0.7522, 0.3508], ["Si", 0.7517, 0.5017, 0.3525], ["Si", 0.125, 0.125, 0.3055], ["Si", 0.375, 0.375, 0.3055], ["Si", 0.125, 0.625, 0.3055], ["Si", 0.375, 0.875, 0.3055], ["Si", 0.625, 0.125, 0.3055], ["Si", 0.875, 0.375, 0.3055], ["Si", 0.625, 0.625, 0.3055], ["Si", 0.875, 0.875, 0.3055], ["Si", 0.0, 0.0, 0.2618], ["Si", 0.25, 0.25, 0.2618], ["Si", 0.0, 0.5, 0.2618], ["Si", 0.25, 0.75, 0.2618], ["Si", 0.5, 0.0, 0.2618], ["Si", 0.75, 0.25, 0.2618], ["Si", 0.5, 0.5, 0.2618], ["Si", 0.75, 0.75, 0.2618], ["Si", 0.125, 0.375, 0.2182], ["Si", 0.375, 0.125, 0.2182], ["Si", 0.125, 0.875, 0.2182], ["Si", 0.375, 0.625, 0.2182], ["Si", 0.625, 0.375, 0.2182], ["Si", 0.875, 0.125, 0.2182], ["Si", 0.625, 0.875, 0.2182], ["Si", 0.875, 0.625, 0.2182], ["Si", 0.0, 0.25, 0.1745], ["Si", 0.25, 0.0, 0.1745], ["Si", 0.0, 0.75, 0.1745], ["Si", 0.25, 0.5, 0.1745], ["Si", 0.5, 0.25, 0.1745], ["Si", 0.75, 0.0, 0.1745], ["Si", 0.5, 0.75, 0.1745], ["Si", 0.75, 0.5, 0.1745], ["Si", 0.125, 0.125, 0.1309], ["Si", 0.375, 0.375, 0.1309], ["Si", 0.125, 0.625, 0.1309], ["Si", 0.375, 0.875, 0.1309], ["Si", 0.625, 0.125, 0.1309], ["Si", 0.875, 0.375, 0.1309], ["Si", 0.625, 0.625, 0.1309], ["Si", 0.875, 0.875, 0.1309], ["Si", 0.9942, 0.0004, 0.087], ["Si", 0.2564, 0.2476, 0.0864], ["Si", 0.996, 0.5016, 0.087], ["Si", 0.2493, 0.7516, 0.0865], ["Si", 0.4986, 0.9982, 0.0853], ["Si", 0.7502, 0.2482, 0.0867], ["Si", 0.4953, 0.4991, 0.0862], ["Si", 0.7538, 0.7487, 0.0848], ["Si", 0.1297, 0.3798, 0.0472], ["Si", 0.3708, 0.1161, 0.0386], ["Si", 0.1141, 0.8709, 0.0439], ["Si", 0.3667, 0.6225, 0.0416], ["Si", 0.6161, 0.3639, 0.0439], ["Si", 0.8724, 0.1237, 0.041], ["Si", 0.6272, 0.8756, 0.0413], ["Si", 0.87, 0.6146, 0.0384], ["Si", 0.0225, 0.2418, 0.0051], ["Si", 0.2074, 0.0165, 0.999], ["Si", 0.0177, 0.7251, 0.9973], ["Si", 0.2234, 0.5138, 0.9968], ["Si", 0.518, 0.2223, 0.9958], ["Si", 0.7315, 0.0173, 0.9944], ["Si", 0.5198, 0.7232, 0.002], ["Si", 0.7164, 0.5001, 0.9979], ["O", 0.4804, 0.2746, 0.9489], ["Ti", 0.0532, 0.1444, 0.5792], ["Mg", 0.1216, 0.2916, 0.7501], ["Mg", 0.8527, 0.3915, 0.5189], ["Mg", 0.6662, 0.345, 0.7548], ["O", 0.7941, 0.7944, 0.4899], ["O", 0.937, 0.1102, 0.6266], ["Mg", 0.3237, 0.6267, 0.5996], ["O", 0.0355, 0.4398, 0.7221], ["Mg", 0.7139, 0.0272, 0.7306], ["O", 0.8891, 0.0578, 0.8541], ["O", 0.0091, 0.6929, 0.7745], ["Ti", 0.9645, 0.705, 0.5899], ["Mg", 0.7829, 0.1134, 0.5941], ["O", 0.2809, 0.045, 0.7187], ["O", 0.5359, 0.0157, 0.7241], ["O", 0.7318, 0.4763, 0.5527], ["O", 0.978, 0.793, 0.9512], ["Mg", 0.1471, 0.7295, 0.6744], ["O", 0.7282, 0.0449, 0.7974], ["Mg", 0.3384, 0.9984, 0.9074], ["O", 0.2295, 0.9494, 0.953], ["Mg", 0.2467, 0.063, 0.8303], ["O", 0.7027, 0.5845, 0.6569], ["Mg", 0.1859, 0.3974, 0.8378], ["O", 0.1248, 0.6256, 0.9831], ["O", 0.1777, 0.062, 0.6294], ["O", 0.6043, 0.4291, 0.8757], ["O", 0.1364, 0.1517, 0.7897], ["O", 0.2102, 0.61, 0.7192], ["Ti", 0.1171, 0.4401, 0.5943], ["Ti", 0.8609, 0.478, 0.8148], ["Ti", 0.7707, 0.1798, 0.8444], ["O", 0.7791, 0.9547, 0.9489], ["O", 0.7943, 0.4844, 0.7531], ["O", 0.7102, 0.859, 0.8593], ["O", 0.1858, 0.5545, 0.6322], ["O", 0.2451, 0.5025, 0.5526], ["Mg", 0.4515, 0.2266, 0.8403], ["O", 0.4684, 0.4906, 0.4945], ["Mg", 0.3916, 0.3547, 0.7461], ["O", 0.0702, 0.9988, 0.5542], ["O", 0.0312, 0.729, 0.5383], ["O", 0.8129, 0.7764, 0.5921], ["Mg", 0.7828, 0.462, 0.6115], ["O", 0.0567, 0.8087, 0.624], ["O", 0.2859, 0.7633, 0.5591], ["Mg", 0.9633, 0.2463, 0.6684], ["Ti", 0.6388, 0.7237, 0.8055], ["O", 0.4222, 0.1508, 0.6557], ["Ti", 0.4132, 0.97, 0.7553], ["O", 0.1029, 0.3254, 0.6364], ["O", 0.2249, 0.9251, 0.7846], ["Ti", 0.5949, 0.227, 0.6693], ["Ti", 0.8862, 0.506, 0.7047], ["Mg", 0.5231, 0.0914, 0.5343], ["O", 0.3213, 0.1578, 0.8798], ["O", 0.4846, 0.5473, 0.6057], ["O", 0.8625, 0.3932, 0.664], ["O", 0.6495, 0.1029, 0.6336], ["O", 0.6326, 0.629, 0.4563], ["Mg", 0.105, 0.8122, 0.8165], ["O", 0.3606, 0.409, 0.8603], ["O", 0.57, 0.8384, 0.6501], ["Ti", 0.2637, 0.1507, 0.6731], ["O", 0.5142, 0.3525, 0.7957], ["O", 0.1643, 0.2797, 0.5588], ["Mg", 0.3159, 0.3142, 0.9169], ["O", 0.8943, 0.4781, 0.877], ["O", 0.138, 0.6273, 0.4543], ["Mg", 0.5055, 0.9992, 0.6279], ["O", 0.9336, 0.0077, 0.4751], ["Ti", 0.8424, 0.9317, 0.8211], ["Ti", 0.12, 0.0214, 0.7518], ["Mg", 0.3745, 0.6465, 0.7523], ["O", 0.1222, 0.1325, 0.4462], ["Mg", 0.8205, 0.1164, 0.506], ["Mg", 0.3637, 0.7916, 0.8378], ["Ti", 0.5585, 0.4993, 0.6564], ["O", 0.1029, 0.3204, 0.8861], ["O", 0.764, 0.7978, 0.7747], ["O", 0.6124, 0.1624, 0.8633], ["Mg", 0.2093, 0.8997, 0.5962], ["O", 0.9082, 0.2097, 0.5531], ["O", 0.9188, 0.6736, 0.6917], ["Ti", 0.3085, 0.3409, 0.5291], ["O", 0.7036, 0.0284, 0.5441], ["Mg", 0.9672, 0.876, 0.5128], ["Mg", 0.014, 0.9791, 0.6607], ["Ti", 0.1339, 0.5747, 0.7711], ["Ti", 0.5672, 0.7855, 0.9026], ["O", 0.4812, 0.9173, 0.8841], ["Mg", 0.1901, 0.6555, 0.5179], ["O", 0.3048, 0.7843, 0.6428], ["O", 0.4273, 0.9654, 0.5698], ["O", 0.735, 0.4416, 0.9506], ["O", 0.509, 0.8488, 0.8002], ["O", 0.2989, 0.7783, 0.4794], ["Ti", 0.9564, 0.3463, 0.9081], ["O", 0.2261, 0.8903, 0.8662], ["O", 0.2445, 0.669, 0.8048], ["O", 0.9819, 0.4678, 0.4859], ["O", 0.5242, 0.6031, 0.7872], ["O", 0.27, 0.44, 0.9568], ["O", 0.3889, 0.8123, 0.7281], ["Ti", 0.4402, 0.7644, 0.6757], ["O", 0.7869, 0.2721, 0.4775], ["O", 0.2745, 0.306, 0.4739], ["Mg", 0.1092, 0.8644, 0.9127], ["O", 0.9722, 0.326, 0.966], ["O", 0.5433, 0.7465, 0.5373], ["Ti", 0.9232, 0.8058, 0.7331], ["O", 0.6152, 0.6108, 0.9936], ["O", 0.823, 0.9031, 0.6972], ["O", 0.6343, 0.1284, 0.9809], ["O", 0.0284, 0.4659, 0.8078], ["O", 0.6266, 0.1229, 0.451], ["O", 0.9674, 0.5258, 0.5916], ["O", 0.1174, 0.1343, 0.9871], ["O", 0.2422, 0.4217, 0.7774], ["O", 0.4304, 0.2467, 0.543], ["Ti", 0.4117, 0.8405, 0.5284], ["O", 0.5066, 0.6731, 0.8655], ["Ti", 0.8386, 0.8339, 0.912], ["Mg", 0.7423, 0.7704, 0.6549], ["O", 0.4553, 0.603, 0.692], ["O", 0.4869, 0.7747, 0.954], ["Mg", 0.7011, 0.8389, 0.5434], ["O", 0.0577, 0.1386, 0.7081], ["O", 0.4198, 0.079, 0.8033], ["O", 0.8186, 0.2483, 0.8965], ["O", 0.6336, 0.3529, 0.6326], ["O", 0.0699, 0.8732, 0.7096], ["Mg", 0.1823, 0.4523, 0.6832], ["Mg", 0.5717, 0.5491, 0.5455], ["O", 0.7312, 0.712, 0.9213], ["O", 0.2623, 0.3003, 0.7041], ["O", 0.5288, 0.3719, 0.7045], ["O", 0.9724, 0.9327, 0.7804], ["Mg", 0.6445, 0.2948, 0.9186], ["O", 0.7944, 0.3188, 0.8104], ["O", 0.9608, 0.8334, 0.868], ["Ti", 0.4978, 0.4825, 0.8375], ["Mg", 0.735, 0.5435, 0.8963], ["Mg", 0.5698, 0.9959, 0.8342], ["O", 0.7072, 0.2053, 0.7136], ["O", 0.4736, 0.9731, 0.4861], ["O", 0.7435, 0.6012, 0.8308]]}, "structure_after_r2scan": {"lattice_angstrom": [[10.88, 0.0, 0.0], [0.0, 10.88, 0.0], [0.0, 0.0, 31.165]], "sites_fractional": [["Si", 0.0231, 0.0374, 0.4328], ["Si", 0.2279, 0.2407, 0.4318], ["Si", 0.0267, 0.5304, 0.441], ["Si", 0.2423, 0.7408, 0.4339], ["Si", 0.5203, 0.0225, 0.4365], ["Si", 0.7284, 0.2307, 0.4344], ["Si", 0.5152, 0.5239, 0.4461], ["Si", 0.7273, 0.7305, 0.441], ["Si", 0.1218, 0.3869, 0.3926], ["Si", 0.3757, 0.1279, 0.3935], ["Si", 0.1267, 0.8817, 0.3932], ["Si", 0.3784, 0.6208, 0.3949], ["Si", 0.6186, 0.3817, 0.3978], ["Si", 0.8727, 0.1301, 0.3898], ["Si", 0.6251, 0.8735, 0.3956], ["Si", 0.8765, 0.6294, 0.3969], ["Si", 0.0003, 0.2569, 0.3484], ["Si", 0.2538, 0.0023, 0.3489], ["Si", 0.999, 0.7525, 0.3503], ["Si", 0.2534, 0.501, 0.3489], ["Si", 0.5012, 0.2546, 0.3503], ["Si", 0.7498, 0.9964, 0.3492], ["Si", 0.4999, 0.7503, 0.3503], ["Si", 0.7507, 0.5005, 0.3518], ["Si", 0.125, 0.125, 0.3055], ["Si", 0.375, 0.375, 0.3055], ["Si", 0.125, 0.625, 0.3055], ["Si", 0.375, 0.875, 0.3055], ["Si", 0.625, 0.125, 0.3055], ["Si", 0.875, 0.375, 0.3055], ["Si", 0.625, 0.625, 0.3055], ["Si", 0.875, 0.875, 0.3055], ["Si", 0.0, 0.0, 0.2618], ["Si", 0.25, 0.25, 0.2618], ["Si", 0.0, 0.5, 0.2618], ["Si", 0.25, 0.75, 0.2618], ["Si", 0.5, 0.0, 0.2618], ["Si", 0.75, 0.25, 0.2618], ["Si", 0.5, 0.5, 0.2618], ["Si", 0.75, 0.75, 0.2618], ["Si", 0.125, 0.375, 0.2182], ["Si", 0.375, 0.125, 0.2182], ["Si", 0.125, 0.875, 0.2182], ["Si", 0.375, 0.625, 0.2182], ["Si", 0.625, 0.375, 0.2182], ["Si", 0.875, 0.125, 0.2182], ["Si", 0.625, 0.875, 0.2182], ["Si", 0.875, 0.625, 0.2182], ["Si", 0.0, 0.25, 0.1745], ["Si", 0.25, 0.0, 0.1745], ["Si", 0.0, 0.75, 0.1745], ["Si", 0.25, 0.5, 0.1745], ["Si", 0.5, 0.25, 0.1745], ["Si", 0.75, 0.0, 0.1745], ["Si", 0.5, 0.75, 0.1745], ["Si", 0.75, 0.5, 0.1745], ["Si", 0.125, 0.125, 0.1309], ["Si", 0.375, 0.375, 0.1309], ["Si", 0.125, 0.625, 0.1309], ["Si", 0.375, 0.875, 0.1309], ["Si", 0.625, 0.125, 0.1309], ["Si", 0.875, 0.375, 0.1309], ["Si", 0.625, 0.625, 0.1309], ["Si", 0.875, 0.875, 0.1309], ["Si", 0.9959, 0.9991, 0.0872], ["Si", 0.2574, 0.2472, 0.0869], ["Si", 0.9976, 0.5007, 0.0873], ["Si", 0.2513, 0.7497, 0.0869], ["Si", 0.5, 0.9982, 0.0856], ["Si", 0.7517, 0.2471, 0.087], ["Si", 0.4972, 0.498, 0.0864], ["Si", 0.7553, 0.7476, 0.0855], ["Si", 0.1319, 0.3791, 0.0478], ["Si", 0.3742, 0.1185, 0.0389], ["Si", 0.1185, 0.8711, 0.0446], ["Si", 0.3691, 0.6212, 0.0418], ["Si", 0.6203, 0.3649, 0.0441], ["Si", 0.8748, 0.123, 0.0414], ["Si", 0.6295, 0.8745, 0.0423], ["Si", 0.8725, 0.6156, 0.0387], ["Si", 0.026, 0.2403, 0.0062], ["Si", 0.2123, 0.0174, 0.0005], ["Si", 0.0235, 0.7243, 0.9989], ["Si", 0.2265, 0.5117, 0.9976], ["Si", 0.5242, 0.2234, 0.9965], ["Si", 0.7344, 0.0151, 0.996], ["Si", 0.5231, 0.723, 0.0035], ["Si", 0.7202, 0.5024, 0.9984], ["O", 0.4915, 0.279, 0.9495], ["Ti", 0.0811, 0.1857, 0.5812], ["Mg", 0.1459, 0.2949, 0.7483], ["Mg", 0.8588, 0.392, 0.518], ["Mg", 0.6869, 0.3566, 0.7561], ["O", 0.7862, 0.7866, 0.4854], ["O", 0.9681, 0.128, 0.6283], ["Mg", 0.3429, 0.6462, 0.5991], ["O", 0.0548, 0.4312, 0.7187], ["Mg", 0.7392, 0.039, 0.7321], ["O", 0.9031, 0.061, 0.8575], ["O", 0.0382, 0.6996, 0.7764], ["Ti", 0.9816, 0.7326, 0.5886], ["Mg", 0.8158, 0.1244, 0.594], ["O", 0.3084, 0.0619, 0.7259], ["O", 0.5635, 0.0163, 0.7297], ["O", 0.7462, 0.4877, 0.552], ["O", 0.9867, 0.793, 0.9523], ["Mg", 0.1654, 0.7363, 0.6751], ["O", 0.7488, 0.0489, 0.7991], ["Mg", 0.3561, 0.9967, 0.9109], ["O", 0.2382, 0.9511, 0.9544], ["Mg", 0.267, 0.0629, 0.8336], ["O", 0.7239, 0.6033, 0.656], ["Mg", 0.1987, 0.3689, 0.8348], ["O", 0.1277, 0.6234, 0.984], ["O", 0.2174, 0.063, 0.6397], ["O", 0.6175, 0.4302, 0.8751], ["O", 0.1626, 0.1658, 0.7933], ["O", 0.2327, 0.6129, 0.7208], ["Ti", 0.1381, 0.4643, 0.5918], ["Ti", 0.8838, 0.4807, 0.8157], ["Ti", 0.7867, 0.1832, 0.8453], ["O", 0.7828, 0.9534, 0.9501], ["O", 0.8202, 0.491, 0.7537], ["O", 0.7254, 0.858, 0.8588], ["O", 0.2094, 0.5663, 0.6327], ["O", 0.2629, 0.5319, 0.5513], ["Mg", 0.4687, 0.2278, 0.8426], ["O", 0.4691, 0.4902, 0.4951], ["Mg", 0.4144, 0.3651, 0.7454], ["O", 0.131, 0.0487, 0.5608], ["O", 0.044, 0.756, 0.5361], ["O", 0.8263, 0.7932, 0.5925], ["Mg", 0.8044, 0.4833, 0.6104], ["O", 0.0769, 0.8274, 0.624], ["O", 0.3017, 0.7883, 0.5598], ["Mg", 0.9879, 0.2646, 0.6706], ["Ti", 0.6644, 0.7278, 0.8084], ["O", 0.4637, 0.1579, 0.6588], ["Ti", 0.4389, 0.9728, 0.7593], ["O", 0.1144, 0.3388, 0.6311], ["O", 0.2412, 0.9323, 0.7874], ["Ti", 0.6262, 0.2439, 0.6694], ["Ti", 0.9112, 0.5124, 0.705], ["Mg", 0.5491, 0.106, 0.5285], ["O", 0.3373, 0.1559, 0.8829], ["O", 0.5033, 0.5644, 0.606], ["O", 0.8792, 0.4076, 0.6627], ["O", 0.6857, 0.1193, 0.6345], ["O", 0.6268, 0.6246, 0.4552], ["Mg", 0.1269, 0.8171, 0.8181], ["O", 0.373, 0.4003, 0.8592], ["O", 0.5884, 0.8565, 0.6505], ["Ti", 0.3061, 0.154, 0.6772], ["O", 0.5315, 0.3526, 0.7956], ["O", 0.1895, 0.3152, 0.5568], ["Mg", 0.328, 0.3152, 0.9178], ["O", 0.9127, 0.4809, 0.8777], ["O", 0.1261, 0.6498, 0.4552], ["Mg", 0.5422, 0.0164, 0.6251], ["O", 0.9575, 0.9896, 0.4769], ["Ti", 0.8625, 0.9352, 0.823], ["Ti", 0.1411, 0.0321, 0.7551], ["Mg", 0.4022, 0.6612, 0.7535], ["O", 0.1257, 0.1389, 0.448], ["Mg", 0.8601, 0.1146, 0.5077], ["Mg", 0.3854, 0.7913, 0.8415], ["Ti", 0.5805, 0.5157, 0.6562], ["O", 0.1126, 0.3111, 0.8857], ["O", 0.7871, 0.7979, 0.7774], ["O", 0.63, 0.1638, 0.8651], ["Mg", 0.2283, 0.9228, 0.5967], ["O", 0.9294, 0.2269, 0.5529], ["O", 0.9567, 0.6783, 0.6939], ["Ti", 0.3374, 0.365, 0.5244], ["O", 0.7291, 0.0384, 0.5437], ["Mg", 0.961, 0.8155, 0.4868], ["Mg", 0.05, 0.001, 0.6629], ["Ti", 0.1637, 0.5797, 0.7739], ["Ti", 0.5795, 0.7837, 0.9061], ["O", 0.4982, 0.9168, 0.8857], ["Mg", 0.2054, 0.6811, 0.519], ["O", 0.3235, 0.7911, 0.6432], ["O", 0.4643, 0.9803, 0.5684], ["O", 0.7432, 0.4448, 0.9511], ["O", 0.5257, 0.8479, 0.8015], ["O", 0.31, 0.7821, 0.4782], ["Ti", 0.9708, 0.347, 0.909], ["O", 0.243, 0.8877, 0.8685], ["O", 0.2729, 0.6737, 0.8062], ["O", 0.982, 0.4783, 0.4857], ["O", 0.5438, 0.6038, 0.79], ["O", 0.2712, 0.4396, 0.9566], ["O", 0.4009, 0.8248, 0.7278], ["Ti", 0.4588, 0.78, 0.676], ["O", 0.7975, 0.2634, 0.4789], ["O", 0.2855, 0.3143, 0.4723], ["Mg", 0.1223, 0.8647, 0.9143], ["O", 0.979, 0.3264, 0.9671], ["O", 0.558, 0.7559, 0.5369], ["Ti", 0.9503, 0.8124, 0.7341], ["O", 0.6176, 0.6113, 0.9925], ["O", 0.8409, 0.9045, 0.7006], ["O", 0.6361, 0.1244, 0.9819], ["O", 0.0506, 0.4675, 0.8075], ["O", 0.6235, 0.1282, 0.4514], ["O", 0.989, 0.5561, 0.5918], ["O", 0.1202, 0.1328, 0.988], ["O", 0.2625, 0.4224, 0.7771], ["O", 0.45, 0.2607, 0.539], ["Ti", 0.43, 0.8565, 0.5288], ["O", 0.5195, 0.6725, 0.8692], ["Ti", 0.8511, 0.8358, 0.9137], ["Mg", 0.7578, 0.7882, 0.655], ["O", 0.4831, 0.6209, 0.6936], ["O", 0.4902, 0.7789, 0.9557], ["Mg", 0.7174, 0.8512, 0.5424], ["O", 0.0743, 0.1472, 0.7122], ["O", 0.4406, 0.0783, 0.8077], ["O", 0.8313, 0.2532, 0.8977], ["O", 0.6545, 0.3717, 0.632], ["O", 0.0934, 0.8855, 0.7111], ["Mg", 0.203, 0.4597, 0.6822], ["Mg", 0.5867, 0.5621, 0.5446], ["O", 0.7435, 0.7122, 0.9217], ["O", 0.2865, 0.3102, 0.7021], ["O", 0.5535, 0.3865, 0.7047], ["O", 0.9932, 0.9404, 0.7826], ["Mg", 0.6573, 0.2983, 0.9195], ["O", 0.8126, 0.3234, 0.8115], ["O", 0.9744, 0.8383, 0.8697], ["Ti", 0.5095, 0.4819, 0.8371], ["Mg", 0.7498, 0.543, 0.8964], ["Mg", 0.5901, 0.9951, 0.8369], ["O", 0.7309, 0.2175, 0.7155], ["O", 0.4785, 0.9796, 0.4848], ["O", 0.7638, 0.6031, 0.8321]]}, "definitions": "The barrier for holes is the channel's valence edge less the insulator's, and that for electrons is the insulator's conduction edge less the channel's. By our own rule, the glass's valence edge passes over one filled level for every 20 anions, which in oxides usually puts it 0.2 to 0.7 eV under the highest, and with nitrogen can put it further. Its conduction edge passes over up to as many empty levels that are spread over fewer than ten atoms.", "run_times": ["r²SCAN and HSE06 on the channel's crystal in our DFT code (8 atoms): 26 s on 16 vCPUs (Intel Xeon).", "melt, quench and vibrations of the glass with PET-MAD, 6 runs (120 atoms): 4,976 to 8,808 s each on 4 vCPUs (AMD EPYC).", "r²SCAN relaxation of the glass in our DFT code, 6 runs (120 atoms): 245 to 860 s each on 16 vCPUs (AMD EPYC, Intel Xeon).", "levels of the glass in our DFT code, once with HSE06 and twice with dielectric-dependent PBE0, 6 runs (120 atoms): 356 to 1,437 s each on 16 vCPUs (AMD EPYC, Intel Xeon).", "melt and quench of the insulator on the channel with PET-MAD, 10 runs (236 atoms): 998 to 1,651 s each on 16 vCPUs (AMD EPYC, Intel Xeon).", "r²SCAN relaxation of the stack in our DFT code, 10 runs (236 atoms): 162 to 454 s each on 16 vCPUs (Intel Xeon)."]}